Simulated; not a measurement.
{"material": "amorphous SiO₂/largely crystalline HfO₂ with an oxide layer of C", "family": "dipole layers between amorphous silica and largely crystalline hafnia", "design": {"dopant": "C", "codopant": null, "share": 50}, "added_cations_1e14_per_cm2": {"C": 7.26}, "method": "Learned potentials made this structure. NEP89 quenched the two films, and PET-MAD relaxed them, and then, with every mass set to 25 u, melted the middle of the stack at 5000 K, held it at 3200 K for 4.5 ps, cooled it to 1400 K in 9 ps and then to 100 K, and relaxed it. r²SCAN at 500 eV (PAW, Γ point, dipole correction) then relaxed it for up to 12 steps, towards 0.12 eV/Å. Atoms tagged 0 stayed where the potentials put them, and those tagged 2 moved as one body. The undoped stacks' and crystalline oxides' values were calculated beforehand in the DFT code, with the same PAW files. A threshold shift is the vacuum step of a blank, which is the same stack with a layer of HfO₂, less this stack's. In trials with C alone, no chain of bonds joined the silica to the hafnia in 12 of 16 cells. The shift of such a cell is that of two separate faces with the oxide between them, and not of a bonded gate stack. About half of the carbon was free CO₂.", "check_against_measurements": "This method missed its check: for six elements, differences between mean shifts were 0.32 V off, where 0.25 was allowed and predicting no change gives 0.44. That supports a large change's direction, and not its size. The other quantities are unchecked. No measured shift was compared for C.", "limits": "There is no silicon channel, gate metal or fixed charge, and the layer was put at the interface by hand. The potentials have no explicit long-range electrostatics. PET-MAD's energies favour large dipoles more than r²SCAN's do, so it probably exaggerates differences between layers. The slab's free faces can set its gap. The melt's height is fixed by an assumed volume for each oxide, which the added thickness mostly repeats.", "note": "This is one small glass. Its step scatters from glass to glass by 0.6 to 1.2 V, depending on the layer, so only the mean of many is a prediction. A state's shares are as the DFT code divides it among the atoms, and another division would give other shares.", "zero_of_the_shifts": "The blank only adds HfO₂ to HfO₂, which should shift nothing, yet its vacuum step lies 0.26 ± 0.05 V from that of the stack with no layer, for an unknown cause. So the zero of these shifts is unsure by about that much, and those from the blank were mostly more negative than the measured ones.", "left_out_of_the_mean_because": "the gap was under 0.2 eV", "r2SCAN": {"vacuum_step_hafnia_less_silica_eV": 0.51, "slab_gap_eV": 0.003, "highest_filled_state_shares": {"O": 1.0, "Si": 0.0, "Hf": 0.0, "C": 0.0}, "lowest_empty_state_shares": {"O": 1.0, "Si": 0.0, "Hf": 0.0, "C": 0.0}, "threshold_shift_V": -1.476, "largest_force_left_eV_per_angstrom": 0.436, "dopants": {"C": {"effective_coordination_number": 1.75, "oxygen_bond_angstrom": 1.152, "share_of_its_oxygens_on_Si": 0.0, "share_of_its_oxygens_on_Hf": 0.21}}, "Si_O_Si_bridges": 48, "oxygens_on_one_Si": 0, "O_O_bonds": 1}, "structure_from_the_learned_potentials": {"cell_angstrom": [10.5, 10.5, 30.0], "elements": "O Si Si Si O O O Si O O O O O O O Si O O Si Si O O Si O O Si O O Si O Si O Si O Si O O O Si O O O O O Si Si O O O Si O O O O Si O O Si O O O O O Si O Si O Si Si Si O O O O Hf O O O Hf Hf O Hf O Hf Hf O O Hf O O O O Hf O O O O Hf Hf O O O Hf O O Hf O O O O Hf O Hf Hf O O Hf Hf Hf O O O O O O O O O Hf O O Hf Hf Hf Hf O O O O Hf O O O O C O O C O C O O C O O O O C O C C O O O C O O O", "tags": "000101011001010100111011011100010111100000010000100101010111101011000101121212111112222212121112122222221121222112121211212212111121221211222111111111111111111111111111", "positions_angstrom": [[7.743, 0.365, 5.406], [9.655, 6.299, 8.024], [7.18, 1.645, 6.281], [8.368, 6.68, 10.882], [1.966, 5.513, 5.608], [2.783, 3.836, 9.569], [10.245, 7.582, 7.239], [2.578, 9.49, 10.112], [2.228, 0.523, 10.591], [6.762, 8.245, 5.211], [7.498, 1.3, 7.859], [10.191, 0.26, 10.592], [8.402, 5.485, 7.374], [5.905, 9.608, 12.315], [0.429, 5.288, 7.946], [10.027, 0.195, 12.217], [3.124, 0.401, 6.632], [3.268, 7.054, 7.37], [1.618, 8.456, 12.544], [2.919, 4.284, 11.101], [6.976, 5.797, 10.943], [9.973, 4.476, 5.654], [5.351, 6.013, 10.97], [5.008, 7.187, 12.031], [5.882, 6.712, 7.199], [0.563, 5.735, 12.28], [7.96, 8.139, 11.42], [7.188, 10.169, 9.996], [1.796, 0.036, 7.502], [5.55, 1.588, 6.081], [4.544, 6.226, 7.957], [1.653, 8.413, 10.916], [3.195, 3.532, 8.049], [9.054, 6.781, 9.429], [0.843, 2.896, 12.23], [0.112, 1.589, 12.89], [0.289, 4.253, 12.948], [1.057, 1.199, 8.397], [6.973, 10.341, 8.408], [4.412, 6.795, 5.072], [4.245, 4.676, 7.574], [9.366, 8.758, 5.22], [4.045, 2.17, 8.157], [4.454, 4.73, 11.417], [7.913, 9.271, 5.8], [8.308, 4.665, 5.977], [7.144, 5.593, 5.173], [2.264, 9.379, 8.548], [2.473, 3.118, 12.176], [2.872, 6.86, 5.792], [5.365, 10.351, 8.05], [4.788, 6.458, 9.523], [7.734, 9.245, 7.449], [4.111, 9.193, 10.512], [6.051, 6.814, 5.587], [0.528, 2.686, 10.622], [7.751, 3.126, 5.951], [7.349, 9.624, 11.525], [0.441, 9.533, 12.908], [3.185, 8.862, 12.954], [1.129, 7.014, 13.153], [1.903, 3.441, 7.037], [9.573, 6.109, 11.791], [0.908, 4.65, 6.514], [1.795, 5.474, 11.246], [4.549, 8.735, 12.008], [0.64, 10.018, 6.531], [0.274, 8.526, 6.04], [4.538, 0.976, 7.199], [0.866, 1.226, 9.991], [1.712, 7.989, 5.402], [8.421, 10.488, 12.42], [6.308, 4.166, 13.879], [2.267, 5.802, 23.107], [9.994, 2.302, 20.74], [10.24, 2.306, 22.9], [8.561, 9.276, 19.23], [2.268, 9.302, 23.11], [4.749, 2.309, 20.771], [4.748, 5.792, 20.773], [4.268, 0.5, 15.72], [10.006, 5.806, 20.739], [0.885, 9.295, 19.263], [3.734, 9.301, 24.507], [6.398, 0.558, 23.405], [7.513, 2.309, 23.108], [4.986, 5.807, 22.923], [6.398, 7.556, 23.406], [0.876, 2.297, 19.281], [5.029, 0.555, 24.88], [0.892, 4.055, 21.231], [7.844, 4.058, 24.924], [10.005, 9.3, 20.735], [6.151, 4.062, 21.238], [0.886, 5.818, 19.276], [7.511, 9.307, 23.11], [2.503, 0.58, 17.214], [3.734, 2.3, 24.507], [8.99, 2.306, 24.488], [10.283, 7.556, 24.855], [7.842, 0.559, 24.923], [10.239, 5.805, 22.9], [3.733, 5.801, 24.505], [4.985, 9.306, 22.924], [0.916, 7.559, 21.224], [2.173, 0.555, 19.628], [2.586, 7.55, 24.924], [0.901, 0.544, 21.229], [2.586, 4.051, 24.923], [5.029, 7.552, 24.88], [1.154, 0.551, 23.388], [6.119, 5.83, 19.293], [2.185, 7.553, 19.62], [1.154, 4.051, 23.385], [6.156, 0.549, 21.239], [2.585, 0.551, 24.928], [7.404, 4.064, 19.61], [8.99, 5.805, 24.488], [2.166, 4.043, 19.634], [3.62, 4.05, 21.063], [10.284, 4.053, 24.856], [6.15, 7.554, 21.27], [10.281, 0.556, 24.856], [5.029, 4.055, 24.881], [8.573, 5.84, 19.23], [4.986, 2.308, 22.924], [8.879, 0.547, 21.02], [6.115, 9.278, 19.291], [4.746, 9.307, 20.774], [3.628, 7.548, 21.047], [2.268, 2.3, 23.109], [7.416, 7.552, 19.686], [1.153, 7.552, 23.385], [8.99, 9.305, 24.488], [7.41, 0.56, 19.619], [7.513, 5.806, 23.108], [8.884, 7.554, 21.074], [8.876, 4.058, 21.005], [7.844, 7.556, 24.922], [6.398, 4.057, 23.406], [10.239, 9.306, 22.9], [9.974, 8.151, 16.076], [3.625, 0.56, 21.056], [8.572, 2.292, 19.225], [7.803, 3.87, 17.144], [10.08, 1.082, 15.881], [7.269, 0.392, 17.145], [6.864, 5.17, 14.048], [1.486, 9.11, 15.438], [3.786, 7.194, 16.353], [3.34, 5.788, 19.261], [6.764, 8.82, 16.237], [7.022, 9.848, 16.682], [8.399, 3.518, 9.841], [6.118, 2.304, 19.298], [3.013, 4.525, 16.201], [1.408, 2.374, 15.275], [2.544, 4.248, 17.179], [3.339, 2.306, 19.259], [0.484, 1.733, 15.567], [0.474, 8.635, 15.757], [7.427, 6.167, 14.231], [8.272, 3.637, 16.154], [2.953, 7.495, 17.109], [3.395, 0.538, 16.467], [7.214, 3.314, 9.718], [4.592, 6.894, 15.587], [3.338, 9.312, 19.268]]}, "structure_after_r2SCAN": {"cell_angstrom": [10.5, 10.5, 30.0], "elements": "O Si Si Si O O O Si O O O O O O O Si O O Si Si O O Si O O Si O O Si O Si O Si O Si O O O Si O O O O O Si Si O O O Si O O O O Si O O Si O O O O O Si O Si O Si Si Si O O O O Hf O O O Hf Hf O Hf O Hf Hf O O Hf O O O O Hf O O O O Hf Hf O O O Hf O O Hf O O O O Hf O Hf Hf O O Hf Hf Hf O O O O O O O O O Hf O O Hf Hf Hf Hf O O O O Hf O O O O C O O C O C O O C O O O O C O C C O O O C O O O", "tags": "000101011001010100111011011100010111100000010000100101010111101011000101121212111112222212121112122222221121222112121211212212111121221211222111111111111111111111111111", "positions_angstrom": [[7.743, 0.365, 5.406], [9.655, 6.299, 8.024], [7.18, 1.645, 6.281], [8.382, 6.653, 10.878], [1.966, 5.513, 5.608], [2.786, 3.827, 9.57], [10.245, 7.582, 7.239], [2.593, 9.484, 10.116], [2.273, 0.529, 10.571], [6.762, 8.245, 5.211], [7.498, 1.3, 7.859], [10.249, 0.23, 10.625], [8.402, 5.485, 7.374], [5.928, 9.588, 12.297], [0.429, 5.288, 7.946], [10.068, 0.174, 12.252], [3.124, 0.401, 6.632], [3.268, 7.054, 7.37], [1.648, 8.443, 12.568], [2.938, 4.263, 11.106], [6.997, 5.76, 10.91], [9.973, 4.476, 5.654], [5.374, 5.985, 10.962], [5.047, 7.162, 12.021], [5.882, 6.712, 7.199], [0.582, 5.72, 12.282], [7.963, 8.105, 11.418], [7.214, 10.14, 9.988], [1.796, 0.036, 7.502], [5.55, 1.588, 6.081], [4.544, 6.226, 7.957], [1.664, 8.424, 10.934], [3.195, 3.532, 8.049], [9.064, 6.78, 9.425], [0.853, 2.882, 12.24], [0.145, 1.576, 12.916], [0.314, 4.244, 12.954], [1.057, 1.199, 8.397], [6.973, 10.341, 8.408], [4.412, 6.795, 5.072], [4.245, 4.676, 7.574], [9.366, 8.758, 5.22], [4.045, 2.17, 8.157], [4.478, 4.702, 11.407], [7.913, 9.271, 5.8], [8.308, 4.665, 5.977], [7.144, 5.593, 5.173], [2.264, 9.379, 8.548], [2.485, 3.097, 12.172], [2.872, 6.86, 5.792], [5.365, 10.351, 8.05], [4.794, 6.445, 9.522], [7.734, 9.245, 7.449], [4.122, 9.158, 10.503], [6.051, 6.814, 5.587], [0.532, 2.67, 10.632], [7.751, 3.126, 5.951], [7.377, 9.601, 11.524], [0.498, 9.534, 12.956], [3.223, 8.827, 12.951], [1.139, 7.0, 13.148], [1.903, 3.441, 7.037], [9.598, 6.076, 11.762], [0.908, 4.65, 6.514], [1.825, 5.458, 11.258], [4.579, 8.71, 12.0], [0.64, 10.018, 6.531], [0.274, 8.526, 6.04], [4.538, 0.976, 7.199], [0.892, 1.216, 10.001], [1.712, 7.989, 5.402], [8.462, 10.443, 12.42], [6.41, 4.483, 14.178], [3.182, 5.537, 23.373], [10.916, 2.047, 21.011], [11.155, 2.042, 23.166], [9.49, 9.028, 19.485], [3.182, 9.038, 23.376], [5.663, 2.045, 21.035], [5.671, 5.538, 21.026], [4.852, -0.344, 16.089], [10.93, 5.54, 21.012], [1.806, 9.033, 19.545], [4.648, 9.036, 24.773], [7.312, 0.294, 23.671], [8.428, 2.045, 23.374], [5.9, 5.543, 23.189], [7.312, 7.291, 23.672], [1.807, 2.041, 19.554], [5.943, 0.29, 25.146], [1.806, 3.792, 21.492], [8.758, 3.794, 25.19], [10.916, 9.042, 21.007], [7.055, 3.807, 21.506], [1.819, 5.542, 19.549], [8.425, 9.043, 23.376], [3.062, 0.308, 17.424], [4.648, 2.036, 24.773], [9.905, 2.042, 24.754], [11.197, 7.292, 25.121], [8.757, 0.294, 25.189], [11.153, 5.541, 23.166], [4.647, 5.537, 24.771], [5.9, 9.042, 23.19], [1.817, 7.289, 21.487], [3.086, 0.292, 19.912], [3.5, 7.286, 25.19], [1.81, 0.286, 21.491], [3.5, 3.787, 25.189], [5.943, 7.288, 25.147], [2.068, 0.287, 23.654], [7.057, 5.562, 19.558], [3.091, 7.293, 19.894], [2.068, 3.787, 23.652], [7.062, 0.282, 21.497], [3.5, 0.286, 25.194], [8.333, 3.8, 19.904], [9.905, 5.541, 24.754], [3.09, 3.786, 19.9], [4.536, 3.792, 21.307], [11.198, 3.788, 25.122], [7.059, 7.29, 21.519], [11.195, 0.291, 25.122], [5.943, 3.79, 25.148], [9.511, 5.566, 19.496], [5.901, 2.043, 23.19], [9.789, 0.293, 21.293], [7.043, 9.012, 19.554], [5.662, 9.041, 21.026], [4.534, 7.294, 21.299], [3.183, 2.035, 23.376], [8.347, 7.286, 19.952], [2.067, 7.288, 23.652], [9.904, 9.041, 24.754], [8.334, 0.304, 19.911], [8.427, 5.542, 23.375], [9.793, 7.294, 21.336], [9.792, 3.794, 21.296], [8.758, 7.291, 25.188], [7.312, 3.792, 23.672], [11.153, 9.041, 23.166], [10.45, 7.702, 16.58], [4.532, 0.288, 21.316], [9.506, 2.038, 19.478], [8.484, 3.7, 17.404], [10.295, 0.565, 15.946], [7.928, 0.194, 17.492], [7.13, 5.389, 14.248], [1.75, 8.758, 15.565], [4.259, 6.946, 16.786], [4.28, 5.542, 19.482], [7.551, 8.604, 16.543], [7.733, 9.625, 17.047], [7.984, 2.747, 10.802], [7.052, 2.051, 19.584], [3.688, 3.908, 16.342], [1.346, 2.258, 15.619], [3.36, 3.831, 17.418], [4.269, 2.026, 19.492], [0.569, 1.412, 15.786], [0.846, 8.236, 16.084], [7.852, 6.294, 14.316], [8.703, 3.586, 16.307], [3.305, 7.219, 17.407], [3.969, -0.027, 16.766], [6.789, 2.631, 10.627], [5.176, 6.685, 16.136], [4.27, 9.054, 19.473]]}, "run_times": ["melt and quench of 2 cells with the learned potential PET-MAD, 64 runs (168 atoms): 2,936 to 5,599 s each on 4 vCPUs (AMD EPYC).", "r²SCAN relaxation, 125 runs (168 atoms): 223 to 1,000 s each on 16 vCPUs (AMD EPYC, Intel Xeon).", "HSE06 single point, 3 runs (168 atoms): 396 to 629 s each on 16 vCPUs (AMD EPYC).", "r²SCAN relaxation (168 atoms): 431 s on 16 vCPUs (AMD EPYC)."]}